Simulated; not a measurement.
{"material": "amorphous Ta₆₁Ti₂₆Al₁₃ oxide", "family": "optical oxide films and glasses", "design": {"base": "Ta", "second": "Al", "second_percent": 13, "third": "Ti", "third_percent": 26, "fourth": null, "fourth_percent": 0}, "nominal_atomic_percent": {"Al": 4.01, "O": 69.14, "Ta": 18.83, "Ti": 8.02}, "method": "The learned potential PET-MAD-S 1.6 cooled 6 melts of about 99 atoms (starting temperature 4100 to 4500 K) at 89 to 99 K/ps, with its pressure corrected to DFT's, to 45% of their starting temperature, and then to 300 K in a few ps. r²SCAN+rVV10 then relaxed each glass's atoms and volume at 0 K. Springs kept the hot anions from pairing. So fast a quench leaves more disorder than a real glass has, and the composition may really crystallise or unmix. VASP then calculated the cells in r²SCAN+rVV10 at one k-point, without spin. A cell counts as relaxed if no force is over 0.15 eV/Å. A learned potential proposes how the ions follow a strain or a field, and directions in which it slides are pinned. That can leave one cell's modulus a fifth too high. The moduli are Voigt's averages, an upper bound. Neighbours are counted within 1.32 times the cation's usual distance to its three nearest anions, and their means are over the cations. The mean bond length averages each kind of bond's median. The formation energy is from the elements' crystals and molecules, whose runs had their own cutoff and k-meshes, with no correction. The electrons' responses are plain r²SCAN's. The spectrum is of independent electrons on a finer mesh, with the empty bands raised by HSE06's shift. Tauc's line is fitted where α is 30,000 to 200,000 per cm, and no gap is given where it ends well below the cells' lowest transitions. The index is at 633 nm, from ε∞ in a finite field, with that spectrum's dispersion.", "check_against_measurements": {"summary": "Against measurements on dense films and bulk glasses of oxides and oxynitrides, this method's mean error, and its root-mean-square error in a change, were: density 1% low and 5% (45 cases); Young's modulus 18% low and 21% (29 cases); index 1% high and 3% (34 cases); dielectric constant κ 3% low and 37% (76 cases); Tauc gap 13% low and 23% (31 cases, and 1 with no value). Over amorphous materials of all sorts, they were 1% high and 2% for 50 bond lengths, and 1% high and 13% for 53 coordination numbers. No formation energy or thermal conductivity was compared.", "properties": {"density": {"bar": "met", "least_change_taken_as_resolved": "12%"}, "Young's modulus": {"bar": "missed, with an error in a change of 21% (23% among films), against a bar of 11% and 64% for predicting no change", "least_change_taken_as_resolved": "26%"}, "refractive index": {"bar": "missed, with an error in a change of 4.1% among films, against a bar of 3.5% and 19% for predicting no change", "least_change_taken_as_resolved": "7%"}, "dielectric constant κ": {"bar": "missed, with an error in a change of 37% (45% among films), against a bar of 15% and 90% for predicting no change", "least_change_taken_as_resolved": "57%"}, "Tauc gap": {"bar": "missed, with an error in a change of 23%, against a bar of 9% and 39% for predicting no change", "least_change_taken_as_resolved": "26%"}, "mean bond length": {"bar": "missed, with an error in a change of 2.7% among films, against a bar of 2% and 22% for predicting no change", "least_change_taken_as_resolved": "4%"}, "mean coordination number": {"bar": "missed, with an error in a change of 13% (15% among films), against a bar of 10% and 69% for predicting no change", "least_change_taken_as_resolved": "17%"}}}, "density_g_per_cm3": {"mean": 6.283, "standard_error": 0.055, "cells": 6}, "youngs_modulus_gpa": {"mean": 92.174, "standard_error": 3.727, "cells": 6}, "refractive_index": {"mean": 2.101, "standard_error": 0.014, "cells": 4}, "static_dielectric_constant": {"mean": 17.949, "standard_error": 0.937, "cells": 4}, "tauc_gap_ev": {"mean": 4.428, "standard_error": 0.042, "cells": 4}, "mean_coordination": {"mean": 5.321, "standard_error": 0.028, "cells": 6}, "mean_bond_length_angstrom": {"mean": 1.924, "standard_error": 0.005, "cells": 6}, "formation_energy_ev_per_atom": {"mean": -3.095, "standard_error": 0.004, "cells": 6}, "reuss_lower_bound_on_youngs_modulus_gpa": 83.72, "neighbours": {"Al": {"O": {"number": 4.542, "median_distance_angstrom": 1.791}}, "O": {"Al": {"number": 0.265, "median_distance_angstrom": 1.791}, "Ta": {"number": 1.532, "median_distance_angstrom": 1.96}, "Ti": {"number": 0.58, "median_distance_angstrom": 1.89}}, "Ta": {"O": {"number": 5.634, "median_distance_angstrom": 1.96}}, "Ti": {"O": {"number": 4.979, "median_distance_angstrom": 1.89}}}, "spectrum": {"note": "Near and below the gap it includes the defect states that so fast a quench leaves.", "photon_energy_ev": [3.4, 3.9, 4.4, 4.9, 5.4, 5.9, 6.4, 6.9, 7.4], "epsilon_2": [0.0, 0.0, 0.039, 0.574, 2.353, 3.862, 4.797, 5.112, 5.136]}, "notes_on_the_results": {"remarks": ["HSE06's highest filled and lowest empty levels at Γ, which may be a defect's, lie 4.42, 4.23, 4.27, 4.49 eV apart in the cells. It puts the six levels on each side of the gap 1.18 eV further apart, on average, than r²SCAN does.", "Tauc's line is fitted to the cells' mean r²SCAN spectrum of independent electrons, raised by that much, where α is 30,000 to 200,000 cm⁻¹. α first reaches 10,000 cm⁻¹ at 4.60 eV and 100,000 cm⁻¹ at 5.10 eV.", "The cells' own indices are 2.117, 2.058, 2.118, 2.110, and those cells' mean density is 6.274 g/cm³."]}, "run_times": ["melt and quench on the learned potential PET-MAD-S 1.6 (with VASP's single points, to correct its pressure), 6 runs (97 to 104 atoms): 5,320 to 9,472 s each on 4 vCPUs (AMD EPYC).", "r²SCAN+rVV10 relaxation in VASP, 6 runs (97 to 104 atoms): 304 to 1,358 s each on 16 vCPUs (AMD EPYC, Intel Xeon).", "r²SCAN response to a field in VASP, 4 runs (97 to 104 atoms): 630 to 1,826 s each on 16 vCPUs (AMD EPYC, Intel Xeon).", "r²SCAN+rVV10 force constants in VASP, 4 runs (97 to 104 atoms): 396 to 797 s each on 16 vCPUs (AMD EPYC, Intel Xeon).", "r²SCAN+rVV10 elastic constants in VASP, 6 runs (97 to 104 atoms): 665 to 1,776 s each on 16 vCPUs (AMD EPYC).", "HSE06 levels in VASP, 4 runs (97 to 104 atoms): 149 to 283 s each on 16 vCPUs (AMD EPYC, Intel Xeon).", "r²SCAN optical spectrum in VASP, 4 runs (97 to 104 atoms): 420 to 1,154 s each on 16 vCPUs (AMD EPYC)."]}